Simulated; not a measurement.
{"formula": "Mg3RhIn", "space_group": "C2/m", "property": "optical response and colour of a metal", "method": {"name": "r²SCAN", "program": "dft", "known_error": "In our tests on 21 metals, its reflectance near 633 nm missed the measured one by 4 percentage points in the median, but by 19 to 28 in copper, TiN and AuAl₂, and in an earlier test by 38 in VN."}, "notes": ["The spectrum is that of independent particles, without local fields or spin–orbit coupling. The free electrons' damping isn't calculated, but taken as 0.1 eV. The transitions between bands are smeared by 0.1 eV, and their lifetimes, which would smooth peaks and dips, are left out.", "A reflectance is a flat surface's at normal incidence, and the colour is that of its mirror reflection in daylight. They and ε are means over polarisations. The film is free-standing and has that mean ε, and the sunlight is AM1.5G. The sphere is far smaller than the wavelength, and a value for a range is a mean over photon energy. The dip is the lowest clear local minimum from 390 to 750 nm, and its place is only rough.", "The lowest plasmon is taken as the first energy at which ε₁ rises through zero with an ε₂ under 2, or under 5 if that zero is sharp. The strongest peak of energy loss can lie far higher. Over 8 eV ε₁ often grazes zero, so the plasmon can be many eV wide, and another zero could have counted. Its energy hasn't been tested against measurement."], "structure": {"cell": {"a": 10.103, "b": 4.519, "c": 8.894, "beta": 92.54}, "sites": [["Mg", "4i", 0.0967, 0, 0.3691], ["Mg", "4i", 0.1286, 0, 0.8875], ["Mg", "4i", 0.3845, 0, 0.369], ["Rh", "4i", 0.2527, 0, 0.6227], ["In", "4i", 0.4116, 0, 0.8691]], "relaxed_in": "r²SCAN", "starting_structure": "a calculated one from the Alexandria database"}, "values": {"unscreened_plasma_energy_of_free_electrons_eV": 4.18, "least_unscreened_plasma_energy_over_polarisations_eV": 3.59, "polarisation_of_plasmon_and_onset": "in the direction in which the crystal conducts best", "lowest_plasmon_eV": 11.59, "interband_onset_eV": null, "reflectance_percent": {"450 nm": 58, "550 nm": 55, "633 nm": 54, "650 nm": 54}, "permittivity_at_633_nm": {"ε1": -2.8, "ε2": 17}, "dip_in_reflectance": {"wavelength_nm": 640, "reflectance_percent": 54}, "interband_ε2": {"0.5 eV": 92, "0.75 eV": 45, "1 eV": 29, "1.25 eV": 26, "1.5 eV": 20, "2 eV": 17, "3 eV": 13, "5 eV": 3.9}, "plasmonic_quality_−ε1/ε2_at_633_nm": 0.16, "colour_CIELAB": {"L*": 79, "a*": 0, "b*": -2, "C*": 2}, "sunlight_absorbed_by_an_opaque_piece_percent": 37, "daylight_through_a_10_nm_film_percent": 25, "width_of_hyperbolic_range_eV": 0.0, "absorption_of_a_small_sphere_in_water_um2_per_um3": {"400 to 700 nm": 16, "700 to 1350 nm": 6.2}, "mean_interband_ε2_from_800_to_2500_nm": 37}, "ground_state": {"method": "r²SCAN", "program": "dft", "energy_above_hull_meV_per_atom": 89, "magnetic_order": "none"}, "notes_on_the_results": {"notes": ["The free electrons' plasma energy is 4.18 eV (4.6 along b, 4.2 at 9° from c and 3.6 nearly perpendicular to the bc plane). The plasmon is given for light polarised in the direction in which the crystal conducts best. That polarisation's ε₁ first rises through zero at 1.92 eV, but with an ε₂ of 13 that is too damped to count as a plasmon. The lowest zero that is sharp, or has little loss, is the plasmon at 11.59 eV.", "For light polarised in the direction in which the crystal conducts best, the ε₂ of the transitions between bands is already over 1 at 0.3 eV, the lowest energy that is looked at, so no onset is given. A clear window, in which it stays under 1 just above the plasmon, is looked for only where the plasmon lies under 5 eV.", "At 633 nm, by axis, ε is −8.2 + 21i at 34° from c, −0.80 + 17i at 32° from a and 0.59 + 14i along b. Depending on the polarisation, the reflectance runs from 46 to 63%, a contrast of 16 points by the unrounded values.", "The absorption of a small sphere of it in water has no strong, clear peak between 0.5 and 5 eV, but rises to 133 μm² per μm³ by 5 eV. The sphere's plasmon needs ε₁ near −3.5 and a small ε₂.", "From 1.92 eV to 2.22 eV, ε₁ is negative for one polarisation and positive for another. But to count as hyperbolic it has to be larger in size than ε₂ in both, and no such range is 0.05 eV wide. Within that stretch it comes nearest at 2.00 eV, where ε is −8.2 + 21i at 35° from c and 0.81 + 14i along b.", "The remaining notes are on the crystal's structure and ground state.", "The crystal lies 89 meV per atom above another structure of this formula, one built by analogy with a form of Mg₃RhSn, in space group Cmcm."]}, "run_times": {"this_property": ["r²SCAN single point with independent-particle optics (10 atoms, 300 k-points, 131 bands, k·p interpolation between the k-points): 29 s on 16 vCPUs (AMD EPYC)."]}}